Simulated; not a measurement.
{"formula": "CuInS2", "space_group": "R3m", "property": "orbital make-up of the electronic states", "method": {"name": "r²SCAN, with Löwdin's projections of the states", "program": "our DFT code", "known_error": "In our tests on 61 crystals, our DFT code and VASP agreed within 0.05 eV on a centre and 1 point on a share nine times in ten, but another choice of orbitals often changes a share by 10 to 60% of itself, and typically moves a centre by 0.1 eV, or by 0.3 for an early metal's d and 0.7 for a metal's p."}, "notes": ["Our DFT code projects the states on free atoms' orbitals, made orthogonal by Löwdin's method, and our own script averages over energy, so counts and shares are approximate.", "A shell's centre is the mean energy of the middle 80% of its filled states, over all its element's atoms, and its marks are the means around their 10% and 90% points. Its count includes its share of the bonds, so a formally empty shell has one too.", "Energies are from the valence-band top, and states are counted down to −12 eV, or −17 for In 5s, In 5p and S 3p. A shell may have gaps between its marks, so its centre is a mean and needn't be a level. Weight in a distant band can pull a mark far out, and the centre too.", "The shares of the highest filled and the lowest empty state are means over any states that are degenerate with them. Those within 0.3 eV can differ, since a flatter band nearby can outweigh that state.", "These states are calculated without spin–orbit coupling, which would split In 5p.", "The remaining notes are on the crystal's structure and ground state.", "r²SCAN puts Cu's and Ag's filled d levels too high, so such a compound's gap is typically 0.6 to 1.1 eV too narrow, and can close."], "caution": "Some of these results are doubtful; see the notes after them.", "structure": {"cell": {"a": 3.846, "c": 18.364}, "sites": [["Cu", "3a", 0, 0, 0], ["In", "3a", 0, 0, 0.1404], ["S", "3a", 0, 0, 0.3767], ["S", "3a", 0, 0, 0.8758]], "relaxed_in": "r²SCAN", "starting_structure": "a calculated one from the Alexandria database"}, "values": {"filled_shells": {"Cu 3d": {"electrons_per_atom": 9.7, "centre_eV": -2.27, "lower_mark_eV": -4.0, "upper_mark_eV": -1.0}, "In 5s": {"electrons_per_atom": 1.0, "centre_eV": -6.9, "lower_mark_eV": -12.7, "upper_mark_eV": -3.1}, "In 5p": {"electrons_per_atom": 1.6, "centre_eV": null, "lower_mark_eV": null, "upper_mark_eV": -2.2}, "S 3p": {"electrons_per_atom": 4.8, "centre_eV": -3.73, "lower_mark_eV": -6.3, "upper_mark_eV": -1.0}}, "shares_within_0.3_eV_of_the_valence_band_top_percent": {"S 3p": 50, "Cu 3d": 45, "In 5p": 2, "the rest": 2}, "shares_within_0.3_eV_of_the_conduction_band_bottom_percent": {"In 5s": 28, "S 3p": 22, "Cu 3d": 9, "In 5p": 1, "the rest": 40}, "shares_of_the_highest_filled_state_percent": {"S 3p": 53, "Cu 3d": 45, "In 5p": 1, "the rest": 2}, "shares_of_the_lowest_empty_state_percent": {"In 5s": 31, "S 3p": 14, "Cu 3d": 10, "the rest": 45}}, "ground_state": {"method": "r²SCAN", "program": "our DFT code", "energy_above_hull_meV_per_atom": 70, "magnetic_order": "none"}, "notes_on_the_results": {"notes": ["Part of In 5p lies far down, among the s bands, which pull its lower mark down to −14.0 eV, and can pull its centre too, which comes out at −6.99 eV, so neither is given as a value.", "The rest of the states lies in shells that aren't named, such as most elements' outer s, or in no orbital, as between the atoms. At the conduction-band bottom it is so large that the named shells are a poor description. Most metals' empty p shells aren't projected on, so their neighbours' counts and shares take in part of that weight.", "The remaining notes are on the crystal's structure and ground state.", "The crystal lies 70 meV per atom above another structure of this formula, a measured one (COD 9009929) in space group I-42d."]}, "run_times": {"this_property": ["Our DFT code, r²SCAN single point with density of states (4 atoms, 9×9×9 k-mesh, 17×17×17 k-mesh for the density of states): 41 s on 4 vCPUs (AMD EPYC)."]}}